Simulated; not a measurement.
{"formula": "La2Pt6InB", "space_group": "R-3m", "property": "orbital make-up of the electronic states", "method": {"name": "r²SCAN, with Löwdin's projections of the states", "program": "our DFT code", "known_error": "In our tests on 61 crystals, our DFT code and VASP agreed within 0.05 eV on a centre and 1 point on a share nine times in ten, but another choice of orbitals often changes a share by 10 to 60% of itself, and typically moves a centre by 0.1 eV, or by 0.3 for an early metal's d and 0.7 for a metal's p."}, "notes": ["Our DFT code projects the states on free atoms' orbitals, made orthogonal by Löwdin's method, and our own script averages over energy, so counts and shares are approximate.", "A shell's centre is the mean energy of the middle 80% of its filled states, over all its element's atoms, and its marks are the means around their 10% and 90% points. Its count includes its share of the bonds, so a formally empty shell has one too.", "Energies are from the Fermi level, and states are counted down to −12 eV, or −17 for La 5d, In 5s, In 5p and B 2p. A shell may have gaps between its marks, so its centre is a mean and needn't be a level. Weight in a distant band can pull a mark far out, and the centre too.", "Densities of states are of both spins, and are converged to about 5%, except beside narrow peaks and in dips. Those at the Fermi level are averaged over about 0.1 eV, so beside a steep edge they take in its tail.", "The rest of the states lies in shells that aren't named, such as most elements' outer s, or in no orbital, as between the atoms. Most metals' empty p shells aren't projected on, so their neighbours' counts and shares take in part of that weight.", "The d shell of La is wide enough to take in part of the neighbours' states, so its weight in the filled states and at the Fermi level can be too high.", "The f shell of La is empty in the free atom, so its count is mixed in from other states, and its weight in the filled states and at the Fermi level depends much on the projection.", "These states are calculated without spin–orbit coupling, which would split In 5p and Pt 5d."], "structure": {"cell": {"a": 5.791, "c": 39.57}, "sites": [["La", "6c", 0, 0, 0.1098], ["La", "6c", 0, 0, 0.2792], ["Pt", "18h", 0.1552, 0.8448, 0.1968], ["Pt", "18h", 0.1619, 0.8381, 0.6359], ["In", "6c", 0, 0, 0.4191], ["B", "3a", 0, 0, 0], ["B", "3b", 0, 0, 0.5]], "relaxed_in": "r²SCAN", "starting_structure": "a calculated one from the Alexandria database"}, "values": {"filled_shells": {"La 5d": {"electrons_per_atom": 2.0, "centre_eV": -3.3, "lower_mark_eV": -6.1, "upper_mark_eV": -0.7}, "La 4f": {"electrons_per_atom": 0.2, "centre_eV": -2.78, "lower_mark_eV": -4.9, "upper_mark_eV": -0.8}, "Pt 5d": {"electrons_per_atom": 8.9, "centre_eV": -3.65, "lower_mark_eV": -5.8, "upper_mark_eV": -1.9}, "In 5s": {"electrons_per_atom": 1.1, "centre_eV": -6.94, "lower_mark_eV": -8.4, "upper_mark_eV": -2.6}, "In 5p": {"electrons_per_atom": 2.1, "centre_eV": -3.64, "lower_mark_eV": -6.5, "upper_mark_eV": -0.9}, "B 2p": {"electrons_per_atom": 2.6, "centre_eV": -5.54, "lower_mark_eV": -7.7, "upper_mark_eV": -1.1}}, "states_at_the_fermi_level_per_eV_per_atom": 0.21, "mean_states_per_eV_per_atom_in_ranges_from_the_fermi_level": {"−1.5 to 0 eV": 0.34, "−0.3 to 0 eV": 0.23, "0 to 0.3 eV": 0.3, "0 to 1.5 eV": 0.48}, "shares_at_the_fermi_level_percent": {"Pt 5d": 31, "La 5d": 29, "In 5p": 10, "B 2p": 5, "La 4f": 2, "In 5s": 1, "the rest": 20}, "states_at_the_fermi_level_per_eV_per_atom_of_its_element": {"La 5d": 0.31, "La 4f": 0.026, "Pt 5d": 0.11, "In 5s": 0.028, "In 5p": 0.21, "B 2p": 0.11}}, "ground_state": {"method": "r²SCAN", "program": "our DFT code", "energy_above_hull_meV_per_atom": 28, "magnetic_order": "none"}, "notes_on_the_results": {"notes": ["Within 1.5 eV of the Fermi level the density of states, per eV and atom and averaged over about 0.1 eV, is highest (0.63) at +0.60 eV. Within 1.5 eV of the Fermi level it is lowest (0.19) at −0.40 eV."]}, "run_times": {"this_property": ["Our DFT code, r²SCAN single point with density of states (20 atoms, 7×7×7 k-mesh, 13×13×13 k-mesh for the density of states): 83 s on 16 vCPUs (AMD EPYC)."]}}